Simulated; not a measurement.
{"formula": "Cs2PdNp3O12", "space_group": "R-3m", "property": "effective masses", "method": {"name": "r²SCAN without spin–orbit coupling or phonons, as the bare bands' conductivity masses, averaged over each edge's carriers at 300 K", "program": "The DFT code and BoltzTraP2 26.3.1"}, "notes": ["A carrier's mass is the harmonic mean over directions.", "The distance to the next band is the least at one k-point, among the states within 0.1 eV of the edge.", "The masses are averaged over magnetic domains.", "The moments are held in their order, which a real crystal may have lost at 300 K. Another order, even of nearly the same energy, can halve or double a heavy mass.", "Values are capped at 50 mₑ. A heavier mass is only rough, and the interpolation's noise can make it far too light.", "In reality an actinide's 5f bands are much changed by spin–orbit coupling and by correlation, which are left out, so the figures for any edge that is made of them are only a rough guide.", "The remaining notes are on the crystal's structure and ground state.", "A partly filled 5f shell has several states in r²SCAN, and a calculation can end in one that is up to 0.1 eV per atom above the lowest, with another gap and another ranking of the magnetic orders.", "The ground state's moments on neptunium are the spins alone, without the orbital moments that spin–orbit coupling brings. The real moments on neptunium, and their order, may be quite different, or they may vanish.", "r²SCAN puts the filled 5f levels of neptunium too high and the empty ones too low, so the real gap may be much wider than r²SCAN's, as it was by 1.5 to 2 eV in our tests of three dioxides.", "With spin–orbit coupling a gap in r²SCAN is usually too narrow, so it needn't be nearer the real one than the gap without.", "r²SCAN can choose the wrong magnetic order, or give one to a crystal that really has none."], "caution": "Some of these results are doubtful; see the notes after them.", "structure": {"cell": {"a": 7.802, "c": 17.824}, "sites": [["Cs", "6c", 0, 0, 0.3718], ["Pd", "3a", 0, 0, 0], ["Np", "9d", 0.5, 0, 0.5], ["O", "18h", 0.1271, 0.8729, 0.1946], ["O", "18h", 0.122, 0.878, 0.9389]], "relaxed_in": "r²SCAN", "starting_structure": "a calculated one from the Alexandria database"}, "values": {"electron_mass_mₑ": 6.2, "electron_masses_by_direction_mₑ": {"in the ab plane": 9.5, "along c": 3.7}, "electron_density_of_states_mass_mₑ": 8.8, "effective_density_of_conduction_states_at_300_K_per_cm3": 6.6e+20, "distance_to_the_next_conduction_band_of_its_spin_eV": 0.0, "hole_mass_mₑ": "over 50", "hole_masses_by_direction_mₑ": {"in the ab plane": "over 50", "along c": "over 50"}, "hole_density_of_states_mass_mₑ": 23, "effective_density_of_valence_states_at_300_K_per_cm3": 2.8e+21, "distance_to_the_next_valence_band_of_its_spin_eV": 0.0}, "ground_state": {"method": "r²SCAN", "program": "dft", "energy_above_hull_meV_per_atom": 0, "magnetic_order": "antiferromagnetic", "kind_of_order_is_decided_in_this_method": false}, "notes_on_the_results": {"notes": ["Holes: 52 mₑ in the ab plane and over 19000 along c, with a harmonic mean of 78. Their density-of-states mass, with all bands and valleys, is 23.1 mₑ. At the edge's own wavevector, the next band of its spin lies 0.05 eV lower. Among the states within 0.1 eV of the edge, that vertical distance falls to zero.", "The gap of these bands, 1.22 eV, is well under HSE06's, 2.65, so their edges may be other states than the real ones, or have other shapes.", "The magnetic cell is twice as large as the crystal's primitive cell. That folds the bands, so the next band can be the same one, brought from another wavevector.", "The remaining notes are on the crystal's structure and ground state.", "The magnetic order is undecided, since the lowest states are too close to rank with confidence.", "The gap depends on the order: in r²SCAN and on the same k-points, another state, with a net moment of 1.0 μB per formula unit, has a gap that is 0.14 eV narrower.", "The ground state's band edges weren't searched for again with spin–orbit coupling, so its gap with that may be too wide."], "on_the_method": {"known_error": "We have no test on magnets or on bands as narrow as its electrons' and holes', whose masses depend strongly on the functional, and whose real carriers often hop as small polarons."}}, "run_times": {"this_property": ["r²SCAN single point with band energies, 8 runs (36 atoms, 98 k-points, spin-polarised): from 44 s (bands at 1 k-point) to 8.8 min (bands at 269 k-points) on 16 vCPUs, summing to 29 min.", "BoltzTraP2, band interpolation and Boltzmann transport (36 atoms, 20 bands, 509 irreducible k-points): 13 s on 4 vCPUs (AMD EPYC).", "Together these used 7.8 vCPU-hours."]}}